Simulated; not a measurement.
{"formula": "V2CrZn", "space_group": "P4/mmm", "property": "magnetocrystalline anisotropy and orbital moments", "method": {"name": "r²SCAN with spin–orbit coupling, in the projected form, by second variation, summed by tetrahedra", "program": "dft", "known_error": "On 20 ferromagnetic metals in our tests, given their measured structures and orders, it had the measured easy direction for 16 and the anisotropy constant within a factor of two for 10, but another order can reverse its sign. r²SCAN has no unique form for spins that can tilt. On 60 random magnets with small cells, in the DFT code but with smearing, older PAW data and coarser k-meshes, the spin–orbit part in its multicollinear form, which we trust less, differed from the projected form's by a median of 21%, and had the other sign for 6. In the projected form, second variation came within 10% of self-consistent runs for 56 of the 58 of those that had both."}, "notes": ["In the calculated order, spins are opposed in all of the V–V pairs at 2.69 Å and in none at 2.96 Å. The real crystal's pattern can be another.", "The anisotropy is for 0 K, and includes the dipolar energy. We haven't tested the orbital moments against measurements."], "caution": "The crystal's structure or ground state is in some doubt; see the notes after the results.", "structure": {"cell": {"a": 2.962, "c": 5.896}, "sites": [["V", "2g", 0, 0, 0.2282], ["Cr", "1c", 0.5, 0.5, 0], ["Zn", "1d", 0.5, 0.5, 0.5]], "relaxed_in": "r²SCAN", "starting_structure": "a calculated one from the Alexandria database"}, "values": {"anisotropy_constant_MJ_per_m3": -0.11, "anisotropy_energy_meV_per_magnetic_atom": -0.018, "easy_plane_at_right_angles_to": "c", "direction_is_clear_of_the_k_point_error": true, "orbital_moments_μB": {"spins along c": {"V": -0.012}, "spins along a": {"V": -0.011}}}, "ground_state": {"method": "r²SCAN", "program": "dft", "energy_above_hull_meV_per_atom": null, "magnetic_order": "antiferromagnetic"}, "notes_on_the_results": {"notes": ["Spin–orbit coupling is added to the collinear state by second variation. In r²SCAN the spin moments within atomic spheres are V ±0.63 μB.", "The spins lie in the plane at right angles to c. Along c they cost 0.0182 meV per magnetic atom more, so K = −0.112 MJ/m³, to within about 0.019 from the k-points and how they are summed.", "In meV per magnetic atom, the energy along a less that along c is made of −0.0112 from spin–orbit coupling in second variation with smearing, +0.0013 from removing the smearing and −0.0082 from the dipolar fields between the atoms (without a sample's shape). Half the change in each element's spin–orbit energy is V +0.0047, Cr −0.0161, Zn −0.0001. That splits what two elements cause together equally between them, and would add up to the first part if second order were exact.", "Orbital moments are means over a site's atoms, projected on orthogonalised (Löwdin) atomic orbitals, in second variation, and positive where parallel to the atom's spin.", "The dipolar part is summed over the spin density of the run without spin–orbit coupling. It leaves out each atom's field on itself, taking an atom to be all the points that lie nearest to it. With touching spheres as the atoms, it would be −0.0081 meV per magnetic atom, in place of −0.0082.", "In its projected form, r²SCAN sees the spin density only along the direction that is being tested, so a tilt of the spins away from that direction has no exchange field.", "The finest k-mesh has 9,464 points. The directions' energies are summed on it by tetrahedra, which have no smearing but converge more slowly with the k-mesh. The density, the spin and orbital moments and the elements' shares have a Gaussian smearing of 0.1 eV. The PAW data and the cutoff, of 528 eV, are the defaults of the DFT code.", "The remaining notes are on the crystal's structure and ground state.", "DFT often gives a metal weak moments that the real one lacks, so this one's may not be real.", "The energy above the hull isn't given."]}, "run_times": {"this_property": ["r²SCAN single point (4 atoms, 1,183 k-points, spin-polarised): 31 s on 4 vCPUs (Intel Xeon).", "NumPy and SciPy, dipolar sum over the spin density: 2 s on 4 vCPUs (Intel Xeon).", "r²SCAN single point with force-theorem magnetic anisotropy, continued from the converged state (4 atoms, 1,183 k-points, 9,464-point k-mesh for the non-self-consistent bands, spin-polarised): 4.0 min on 4 vCPUs (Intel Xeon).", "Together these used 18 vCPU-minutes."]}}